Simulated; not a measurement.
{"formula": "C6H6N2O2", "space_group": "P2_1/c", "property": "band gap", "method": {"name": "HSE06, without phonons or spin–orbit coupling, but for the values that name the coupling", "program": "dft", "known_error": ""}, "notes": ["HSE06's band edges were sought on its k-mesh, at points where the ground state's bands lie at or near their edges, and where its own levels pointed to a narrower gap. So a place that symmetry doesn't fix is usually taken from those bands, and is only rough.", "Coordinates of k are in the reciprocal axes of the conventional cell."], "caution": "The crystal's structure or ground state is in some doubt; see the notes after the results.", "structure": {"cell": {"a": 5.124, "b": 5.291, "c": 10.949, "beta": 106}, "sites": [["C", "4e", 0.0074, 0.0198, 0.1327], ["C", "4e", 0.1902, 0.1327, 0.9475], ["C", "4e", 0.1919, 0.1526, 0.0856], ["H", "4e", 0.0108, 0.0377, 0.2317], ["H", "4e", 0.3988, 0.1811, 0.7508], ["H", "4e", 0.4964, 0.0941, 0.6124], ["O", "4e", 0.3692, 0.2476, 0.4133], ["N", "4e", 0.38, 0.1976, 0.6555]], "relaxed_in": "r²SCAN+rVV10", "starting_structure": "a measured one from the Crystallography Open Database"}, "values": {"band_gap_eV": 2.07, "gap_type": "indirect", "valence_top_at": "near k = (0.38, 0.38, −0.33)", "conduction_bottom_at": "zone-boundary point k = (0.5, 0, 0)", "least_direct_gap_eV": 2.16, "least_direct_gap_at": "near k = (0.5, 0.36, 0)", "band_gap_with_spin_orbit_eV": 2.07}, "ground_state": {"method": "r²SCAN+rVV10", "program": "dft", "energy_above_hull_meV_per_atom": 198, "band_gap_eV": 1.39, "magnetic_order": "none"}, "notes_on_the_results": {"notes": ["Spin–orbit coupling doesn't change the gap in r²SCAN on this structure, and so is taken not to change HSE06's.", "The remaining notes are on the crystal's structure and ground state.", "Another structure of this formula, a measured one (COD 2006588) in space group P2_1/c too, made of separate C₆H₆O₂N₂ molecules whose atoms are bonded differently, lies 41 meV per atom below the crystal."]}, "run_times": {"this_property": ["HSE06 single point with band energies (32 atoms, 60 k-points, bands at 8 k-points): 27 s on 16 vCPUs (AMD EPYC).", "r²SCAN single point (32 atoms, 36 k-points): 10 s on 4 vCPUs (AMD EPYC).", "r²SCAN single point (32 atoms, 144 k-points): 7 s on 16 vCPUs (AMD EPYC).", "r²SCAN single point with band energies, 3 runs (32 atoms, 36 k-points): from 5 s (bands at 17 k-points) to 8 s (bands at 97 k-points) on 16 vCPUs (AMD EPYC), summing to 20 s.", "r²SCAN+SOC single point with band energies (32 atoms, 36 k-points, with a search for the band edges over many further k-points): 10 s on 16 vCPUs (AMD EPYC).", "Together these used 18 vCPU-minutes.", "Of these, the runs added for a study of the band edges with spin–orbit coupling (methods run: r²SCAN, r²SCAN+SOC) used 11 vCPU-minutes.", "A calculation may also rest on runs that weren't added for it."]}}